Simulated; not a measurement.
{"formula": "Mg4Pd15Cu", "space_group": "P4/mmm", "property": "Bader charges", "method": {"name": "r²SCAN, with Bader's analysis of the density", "program": "our DFT code", "known_error": "In our tests on over 100 crystals, our DFT code's and VASP's mean charges of an element differed by 0.01 e in the median, and by about 0.3 e at most, in perchlorates, where our DFT code's match a calculation with all the electrons."}, "notes": ["Sites are numbered by element in the order of the structure's list, and are given only where an element's atoms differ by 0.05 e or more.", "A Bader charge is not an oxidation state: in a salt it's usually smaller, and in an alloy it also counts how the atoms share the space.", "Our own script averages the atoms' charges, and gives any maximum of the density on a bond between two like atoms of a non-metal or metalloid to those atoms.", "Electrons between the atoms, as in an electride, count as an atom's unless the density has a maximum there."], "structure": {"cell": {"a": 3.912, "c": 19.58}, "sites": [["Mg", "2g", 0, 0, 0.1965], ["Mg", "2g", 0, 0, 0.3987], ["Pd", "1c", 0.5, 0.5, 0], ["Pd", "2e", 0, 0.5, 0.5], ["Pd", "2h", 0.5, 0.5, 0.1966], ["Pd", "2h", 0.5, 0.5, 0.3986], ["Pd", "4i", 0, 0.5, 0.0956], ["Pd", "4i", 0, 0.5, 0.2975], ["Cu", "1a", 0, 0, 0]], "relaxed_in": "r²SCAN", "starting_structure": "a calculated one from the Alexandria database"}, "values": {"mean_charges_e": {"Mg": 1.62, "Pd": -0.45, "Cu": 0.32}, "charges_of_unlike_sites_e": {"Pd1": -0.11, "Pd2": -0.54, "Pd3": -0.54, "Pd4": -0.56, "Pd5": -0.33, "Pd6": -0.53}, "mean_basin_volumes_Å3": {"Mg": 5.3, "Pd": 17.8, "Cu": 11.3}}, "ground_state": {"method": "r²SCAN", "program": "our DFT code", "energy_above_hull_meV_per_atom": 14, "magnetic_order": "none"}, "run_times": {"this_property": ["Our DFT code, r²SCAN single point with Bader charges (20 atoms, 864 k-points): 55 s on 16 vCPUs (Intel Xeon)."]}}